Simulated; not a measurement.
{"formula": "Zr3GaC2", "space_group": "P6_3/mmc", "property": "electron–phonon coupling and superconductivity", "method": {"name": "An attempt at harmonic phonons and their coupling to the electrons by linear response in r²SCAN, without spin–orbit coupling", "program": "dft", "known_error": "In our tests, several metals that have been made had an imaginary phonon in PBEsol, and of the 48 that didn't, three had one in r²SCAN."}, "values": {"electron_phonon_coupling_lambda": null, "superconducting_temperature_K": null}, "structure": {"cell": {"a": 3.345, "c": 19.485}, "sites": [["Zr", "2a", 0, 0, 0], ["Zr", "4f", "1/3", "2/3", 0.1333], ["Ga", "2b", 0, 0, 0.25], ["C", "4f", "1/3", "2/3", 0.5726]], "relaxed_in": "r²SCAN", "starting_structure": "a calculated one, made by putting other elements into a structure from the Materials Project or the Crystallography Open Database and relaxing it with the learned potential PET-OMat"}, "ground_state": {"method": "r²SCAN", "program": "dft", "energy_above_hull_meV_per_atom": 0, "magnetic_order": "none"}, "notes_on_the_results": {"notes": ["No value is given. In r²SCAN it has an imaginary harmonic phonon, of 5.0i meV at q = (0.5, 0, 0) in the reciprocal axes of the cell that is given. The crystal may distort, or be held by its atoms' own motion, or the functional may be wrong. In that phonon, Ga has 95% of the atoms' mean square displacement. That displacement is 96% in the plane of a and b. Of the mean square motion between Ga and its nearest neighbours (Zr), 13% is along the bonds and the rest across them."]}, "run_times": {"this_property": ["r²SCAN single point, 2 runs (12 atoms): 9 s (98 k-points) and 15 s (675 k-points) on 4 vCPUs (AMD EPYC).", "r²SCAN relaxation (12 atoms, 242 k-points, 3 steps): 7 s on 16 vCPUs (AMD EPYC).", "r²SCAN DFPT electron–phonon coupling with its ground state, Boltzmann resistivity and Eliashberg equations, stopped early after an imaginary phonon (12 atoms, 128 k-points, 16-point q-mesh): 1.8 min on 60 vCPUs (Intel Xeon).", "Together these used 1.9 vCPU-hours."]}}